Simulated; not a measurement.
{"step": "cyclo[CH2CH2CH2CH2CH]* → cyclo[CH2CH2CH2CHCH]* + H*", "face": "Ru(10-11)", "about": "Part of a network of reactions for the thermal atomic layer deposition of Ru on itself. The slab was cut from the crystal at rev-vdW-DF2's lattice (a = 2.711, c = 4.276 Å), and is 6.5 Å thick, with its lowest 50% of atoms held. In rev-vdW-DF2 its surface energy is 10% above that of the lowest face that was tried, (0001). In rev-vdW-DF2's tests of this slab with Cl, CO and an adatom, a finer k-mesh than the energies' moved an energy of adsorption by up to 0.02 eV (1.0%), a wider cell (where the site was the same) by 0.008 eV (0.4%), and more held layers by 0.09 eV (4.8%), where the percentages are of those energies' mean size.", "method": "Plane-wave PAW DFT in our DFT code. rev-vdW-DF2 made the structures and vibrations, from starts that learned potentials proposed, and r²SCAN+rVV10, optB88-vdW and RPBE are single points on those structures. optB88-vdW is close kin to rev-vdW-DF2, so their agreement shows little, and RPBE has no dispersion, so it binds large fragments too weakly. A star marks what is adsorbed. Each fragment is alone in its cell on a clean face, where a film that grows is crowded and rough. Energies are electronic, with no zero-point energy unless they say so. The slab is Ru56, with its lowest 28 atoms held, in a cell of 0.93 nm² by 25 Å, with a dipole correction. Its k-mesh is 2×2 shifted for structures and 3×3 for energies, which are extrapolated from a Gaussian smearing of 0.2 eV. Each energy had a search for lower electronic states. rev-vdW-DF2's also tested for a magnet, and the other methods have spin only where it found one. Wavenumbers are with the slab held still, so by the reduced mass the stretch of a bond to one of its atoms is too low, by up to about half where that atom is much the lighter. Reactants and products are each at their lowest found, and apart, from runs that aren't among those timed here. Atoms count as bonded within 1.22 times the sum of their covalent radii plus 0.1 Å, and hollows of different stacking aren't told apart.", "search": "The learned potential PET-MAD began 18 scans and 40 guesses with the bonds half made, and refined the lowest, which it also tried at 24 other places. Another learned potential climbed from 32 copies of the lowest tops. DFT tried 4 of the lowest paths, and a lower one may exist. Moves between sites and conformers are taken to be faster than the step. One calculator jumped between all these structures, which is the likely cause of any warning on its trajectory's energy.", "known_errors": ["Against 15 barriers of small molecules on Ru, Rh, Ir and NiAl, derived from measurements (three are those of functionals that match molecular beams, one of them RPBE), the mean absolute error was 0.41 eV (46% of the mean size) in rev-vdW-DF2, 0.50 (55%) in r²SCAN+rVV10, 0.35 (39%) in optB88-vdW and 0.16 (18%) in RPBE. On average rev-vdW-DF2 put the 7 from the gas 0.56 eV (77%) too low, the 5 splittings on the surface 0.29 eV (31%) too low and the 3 recombinations 0.28 eV (22%) too high. In rev-vdW-DF2, 29 differences between them of over 0.2 eV (0.87 on average) were 58% off, and 86% had the right sign. So rev-vdW-DF2 missed our pass mark (0.2 eV and 25%, with differences under 50% off and 85% right in sign). RPBE met it. Trends between faces are barely tested. No measured case had a halogen, a precursor or a large ligand, or was on Mo or a silicide.", "A random 162 steps were searched again on PET-MAD alone, about three times as hard and from another seed. In rev-vdW-DF2 its top was over 0.1 eV lower (about 14% of a typical barrier) in 24, and that much higher in 11. Only 10 of the lower ones were converged saddles that lead to the products, and those were at most 0.5 eV lower.", "As a test of the program alone, VASP made r²SCAN+rVV10 single points on the same structures for 1099 steps of smaller fragments without spin. Its barriers differed from our DFT code's by a mean 0.004 eV (0.6% of their mean size), and by at most 0.03."], "outcome": "The top is a saddle that was converged on DFT's forces, with a negative curvature along its mode. DFT relaxations from its two sides gave the structures before and after it. Those could stop at 0.05 eV/Å, so either may be a shelf and no true minimum.", "top_above_the_reactants_eV": {"rev-vdW-DF2": 0.11, "r²SCAN+rVV10": 0.13, "optB88-vdW": 0.12, "RPBE": 0.11, "range": "0.02 eV, 17% of their mean size (0.02 eV without RPBE)"}, "reaction_energy_eV": {"rev-vdW-DF2": -0.64, "r²SCAN+rVV10": -0.68, "optB88-vdW": -0.59, "RPBE": -0.6, "range": "0.09 eV, 14% of their mean size (0.09 eV without RPBE)", "signs": "agree"}, "rates": {"about": "By transition-state theory, at kT/h over the highest in free energy of the top and the two sides, with no tunnelling, diffusion or count of equivalent paths. Where two fragments meet, a constant is per site, and is to be multiplied by both coverages. The adsorbate's atoms vibrate harmonically on a rigid slab, with imaginary modes and those under 50 cm⁻¹ raised to that, which understates the entropy of what is loosely bound.", "°C": [200, 300, 400], "forward": {"rev-vdW-DF2_zero_point_change_to_the_top_eV": -0.09, "rev-vdW-DF2_prefactor_over_the_top_at_300_°C_per_s": "1.0e+13", "log10_rate_constant_per_s": {"rev-vdW-DF2": [12.8, 12.9, 12.9], "r²SCAN+rVV10": [12.5, 12.7, 12.8], "optB88-vdW": [12.7, 12.8, 12.9], "RPBE": [12.8, 12.9, 13.0], "range": [0.3, 0.2, 0.2], "range_without_RPBE": [0.3, 0.2, 0.1]}}, "backward": {"rev-vdW-DF2_zero_point_change_to_the_top_eV": 0.01, "rev-vdW-DF2_prefactor_over_the_top_at_300_°C_per_s": "2.0e+13", "log10_rate_constant_per_s": {"rev-vdW-DF2": [5.1, 6.6, 7.6], "r²SCAN+rVV10": [4.4, 6.0, 7.1], "optB88-vdW": [5.5, 6.9, 7.9], "RPBE": [5.6, 7.0, 7.9], "range": [1.2, 1.0, 0.8], "range_without_RPBE": [1.1, 0.9, 0.8]}}}, "in_rev-vdW-DF2": {"apart": {"cyclo[CH2CH2CH2CH2CH]*": "C to 2 Ru; H to 1 Ru (×2); C to 1 Ru", "cyclo[CH2CH2CH2CHCH]*": "C to 2 Ru (×2); H to 1 Ru (×2)", "H*": "H to 3 Ru"}, "along_the_path": {"before": {"eV_against_the_top_on_the_structures_mesh": -0.12, "parting_C3–H4_Å": 1.18, "bonded": "C to 2 Ru; H to 1 Ru (×2); C to 1 Ru"}, "top": {"eV_against_the_top_on_the_structures_mesh": 0.0, "parting_C3–H4_Å": 1.5, "bonded": "C to 2 Ru; C to 1 Ru; H to 1 Ru"}, "after": {"eV_against_the_top_on_the_structures_mesh": -0.46, "parting_C3–H4_Å": 2.6, "bonded": "C to 2 Ru; H to 1 Ru; C to 1 Ru; H to 2 Ru"}}, "at_the_top": {"bonds_to_the_slab_Å": {"C1–Ru(s)": [2.18, 2.38], "C3–Ru(s)": [2.26], "H4–Ru(s)": [1.7]}, "own_bonds_Å": {"C1–H2": 1.14, "C1–C3": 1.47, "C3–C6": 1.53, "C6–C9": 1.53, "C1–C12": 1.53, "C9–C12": 1.53}, "bader_charge_e": -0.2, "bader_charges_e": {"C1": -0.22, "C3": -0.09, "C6": 0.05, "C9": 0.03, "C12": 0.02}, "work_function_eV": {"clean": 5.2, "with_it": 4.14}, "d_band_centre_of_the_bonded_atoms_when_clean_eV": -1.37, "largest_move_of_a_slab_atom_Å": 0.15, "wavenumbers_cm-1": "814i 47 73 107 157 195 237 340 455 545 593 707 811 832 880 895 899 964 1007 1010 1070 1073 1128 1150 1184 1190 1223 1263 1288 1302 1410 1416 1430 1734 2480 2704 2862 2916 2926 2983 3002 3026", "structure_Å": "C1 0.00 0.00 1.89; H2 0.56 0.99 1.98; C3 0.79 -1.16 2.35; H4 0.93 -2.28 1.36; H5 1.86 -1.02 2.53; C6 -0.02 -1.89 3.41; H7 0.13 -2.98 3.41; H8 0.32 -1.52 4.40; C9 -1.47 -1.47 3.15; H10 -2.11 -1.54 4.04; H11 -1.91 -2.12 2.37; C12 -1.36 -0.04 2.61; H13 -1.35 0.71 3.42; H14 -2.23 0.23 1.97; Ru(s) 0.30 1.45 0.04; Ru(s) 0.30 -1.27 0.14"}}, "run_times": ["a search for a fragment's poses with the learned potential PET-MAD (70 atoms): 355 s on 16 vCPUs (Intel Xeon).", "a search for a step's saddles with the learned potential PET-MAD (70 atoms): 266 s on 16 vCPUs (AMD EPYC).", "rev-vdW-DF2 search for a saddle and its ends in our DFT code, with the learned potential PET-MAD choosing the steps, 2 runs (70 atoms): 482 to 1,023 s each on 16 vCPUs (AMD EPYC, Intel Xeon).", "rev-vdW-DF2 relaxation of a slab in our DFT code (56 atoms): 27 s on 16 vCPUs (AMD EPYC).", "rev-vdW-DF2 single point on a slab in our DFT code, with a search for lower electronic states, 3 runs (56 to 70 atoms): 19 to 386 s each on 16 vCPUs (AMD EPYC).", "r²SCAN+rVV10 single point on a slab in our DFT code, with a search for lower electronic states, 2 runs (56 to 70 atoms): 107 to 146 s each on 16 vCPUs (AMD EPYC).", "optB88-vdW single point on a slab in our DFT code, with a search for lower electronic states, 2 runs (56 to 70 atoms): 48 to 68 s each on 16 vCPUs (AMD EPYC, Intel Xeon).", "RPBE single point on a slab in our DFT code, with a search for lower electronic states, 2 runs (56 to 70 atoms): 29 to 39 s each on 16 vCPUs (AMD EPYC).", "searches for saddles and their ends with a learned potential, and not DFT (70 atoms): 5 s on one shared H100.", "rev-vdW-DF2 force constants of an adsorbate by finite differences in our DFT code, 3 runs (70 atoms): 322 to 579 s each on 16 vCPUs (AMD EPYC, Intel Xeon)."]}